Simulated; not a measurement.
{"material": "amorphous SiO₂/largely crystalline HfO₂ with an oxide layer of 50% Lu and 50% Nd", "family": "dipole layers between amorphous silica and largely crystalline hafnia", "design": {"dopant": "Lu", "codopant": "Nd", "share": 50}, "added_cations_1e14_per_cm2": {"Lu": 3.63, "Nd": 3.63}, "method": "Learned potentials made this structure. NEP89 quenched the two films, and PET-MAD relaxed them, and then, with every mass set to 25 u, melted the middle of the stack at 5000 K, held it at 3200 K for 4.5 ps, cooled it to 1400 K in 9 ps and then to 100 K, and relaxed it. r²SCAN in our DFT code at 500 eV (PAW, Γ point, dipole correction) then relaxed it for up to 12 steps, towards 0.12 eV/Å. Atoms tagged 0 stayed where the potentials put them, and those tagged 2 moved as one body. The undoped stacks' and crystalline oxides' values were calculated beforehand in our DFT code, with the same PAW files. A threshold shift is the vacuum step of a blank, which is the same stack with a layer of HfO₂, less this stack's. The learned potential is poor for open 4f shells, so it melted La in place of Nd, and only the DFT relaxation tells the two apart. There Nd is trivalent, with its 4f electrons held in the core, so their levels are left out of the gap.", "check_against_measurements": "This method missed its check: for six elements, differences between mean shifts were 0.32 V off, where 0.25 was allowed and predicting no change gives 0.44. That supports a large change's direction, and not its size. The other quantities are unchecked. No measured shift was compared for Lu. No measured shift was compared for Nd.", "limits": "There is no silicon channel, gate metal or fixed charge, and the layer was put at the interface by hand. The potentials have no explicit long-range electrostatics. PET-MAD's energies favour large dipoles more than r²SCAN's do, so it probably exaggerates differences between layers. The slab's free faces can set its gap. The melt's height is fixed by an assumed volume for each oxide, which the added thickness mostly repeats.", "note": "This is one small glass. Its step scatters from glass to glass by 0.6 to 1.2 V, depending on the layer, so only the mean of many is a prediction. A state's shares are as our DFT code divides it among the atoms, and another division would give other shares.", "caution": "Some of these results are doubtful; see the notes after them.", "zero_of_the_shifts": "The blank only adds HfO₂ to HfO₂, which should shift nothing, yet its vacuum step lies 0.26 ± 0.05 V from that of the stack with no layer, for an unknown cause. So the zero of these shifts is unsure by about that much, and those from the blank were mostly more negative than the measured ones.", "threshold_shift_of_all_cells_V": {"mean": -0.295, "standard_error": 0.064, "cells": 128, "mean_from_the_stack_with_no_layer": -0.03}, "r2SCAN": {"vacuum_step_hafnia_less_silica_eV": -0.871, "slab_gap_eV": 4.324, "highest_filled_state_shares": {"O": 0.94, "Si": 0.0, "Hf": 0.05, "Nd": 0.0, "Lu": 0.01}, "lowest_empty_state_shares": {"O": 0.59, "Si": 0.09, "Hf": 0.15, "Nd": 0.14, "Lu": 0.03}, "threshold_shift_V": -0.48, "largest_force_left_eV_per_angstrom": 0.103, "dopants": {"Lu": {"effective_coordination_number": 4.71, "oxygen_bond_angstrom": 2.172, "share_of_its_oxygens_on_Si": 0.5, "share_of_its_oxygens_on_Hf": 0.39}, "Nd": {"effective_coordination_number": 5.37, "oxygen_bond_angstrom": 2.428, "share_of_its_oxygens_on_Si": 0.23, "share_of_its_oxygens_on_Hf": 0.73}}, "Si_O_Si_bridges": 45, "oxygens_on_one_Si": 7, "O_O_bonds": 0}, "structure_from_the_learned_potentials": {"cell_angstrom": [10.5, 10.5, 29.0], "elements": "O O O O Si O O Si O Si O Si O O O O O Si Si O O Si Si Si O Si O O O Si O O O Si Si O O O Si O Si O O Si O Si O O Si O O O O O Si O O O O O O Si O Si Si O O O Si O O Si O O Hf O O O O O Hf O Hf Hf O O O Hf Hf O Hf Hf O O Hf Hf O O O O O O O O O Hf O O Hf Hf O O O O O O O Hf O O O Hf Hf Hf O Hf Hf O O O Hf O O O Hf O O O Hf O Hf O Hf O O Nd Lu O Lu O Nd O O O O O O Lu O O Nd O Lu Nd", "tags": "11101010110011101010101001111111010100000111000000000001100111001111000111221212221211212222211111112212122121221211212111211122221221122111212211111111111111111111", "positions_angstrom": [[0.968, 3.719, 10.484], [7.585, 8.253, 9.631], [9.668, 2.328, 11.913], [5.884, 2.443, 5.488], [0.7, 2.067, 11.268], [0.564, 1.267, 5.403], [6.68, 9.065, 12.169], [8.22, 1.629, 8.288], [8.958, 6.15, 9.384], [4.092, 5.126, 10.391], [4.979, 0.571, 7.253], [3.121, 4.092, 7.671], [4.37, 1.551, 12.186], [0.503, 8.815, 9.923], [0.595, 8.463, 12.619], [8.508, 2.124, 5.248], [9.029, 9.55, 11.39], [9.2, 8.319, 5.865], [1.494, 7.91, 9.01], [8.0, 7.351, 5.259], [5.585, 1.06, 9.811], [5.835, 0.018, 8.506], [7.81, 8.43, 11.231], [1.862, 1.843, 8.765], [3.276, 1.653, 5.619], [4.398, 7.744, 9.075], [8.285, 2.114, 9.813], [3.378, 4.908, 8.993], [0.054, 5.846, 11.559], [1.284, 5.268, 10.661], [8.252, 4.49, 11.17], [1.282, 6.319, 9.381], [7.012, 6.582, 7.536], [9.045, 5.863, 10.988], [3.934, 6.487, 6.158], [2.975, 8.278, 9.596], [9.583, 1.3, 7.485], [5.411, 6.386, 5.463], [4.66, 1.943, 6.438], [0.157, 7.94, 5.216], [6.974, 6.236, 5.935], [0.768, 0.394, 11.776], [3.147, 1.902, 9.788], [8.303, 2.906, 11.23], [1.915, 0.639, 7.674], [9.534, 1.0, 5.881], [1.792, 3.168, 7.803], [2.84, 7.321, 5.299], [8.152, 7.243, 8.496], [7.395, 0.229, 8.1], [2.162, 9.77, 5.413], [4.149, 7.168, 7.599], [7.429, 4.682, 5.617], [3.195, 5.057, 6.383], [1.643, 8.293, 5.796], [4.798, 3.69, 10.832], [4.912, 6.54, 10.143], [9.048, 9.944, 5.614], [7.467, 2.858, 7.53], [8.235, 6.988, 11.817], [2.813, 5.319, 11.427], [4.534, 2.01, 10.612], [4.41, 3.12, 7.527], [1.981, 0.748, 6.028], [4.649, 0.796, 13.709], [0.614, 1.528, 9.698], [5.346, 9.048, 8.928], [0.804, 1.778, 16.227], [7.337, 3.072, 5.922], [9.196, 7.953, 7.468], [1.437, 8.235, 7.393], [0.221, 9.444, 11.415], [7.512, 1.463, 16.509], [10.034, 6.303, 14.541], [2.21, 0.588, 23.356], [0.457, 6.987, 23.78], [3.904, 3.513, 20.089], [2.213, 9.835, 21.772], [1.79, 1.077, 18.697], [5.71, 9.842, 21.768], [9.209, 0.589, 23.354], [5.71, 7.315, 21.969], [9.022, 9.944, 19.648], [5.71, 0.592, 23.353], [9.635, 6.46, 17.557], [9.278, 3.561, 17.547], [5.71, 2.065, 21.963], [7.777, 2.308, 18.291], [7.461, 8.429, 22.252], [7.46, 4.547, 23.725], [5.71, 5.842, 23.357], [0.461, 3.174, 22.254], [3.961, 4.546, 23.729], [4.036, 9.838, 13.883], [3.928, 7.435, 18.273], [3.102, 5.676, 15.421], [3.956, 8.588, 20.145], [2.333, 6.365, 18.997], [5.52, 8.772, 18.017], [0.169, 8.905, 15.833], [0.46, 4.544, 23.725], [9.21, 7.31, 21.959], [0.602, 3.429, 20.004], [7.463, 6.989, 23.779], [7.477, 8.627, 20.106], [7.461, 3.179, 22.251], [2.21, 7.308, 21.966], [9.53, 1.208, 18.776], [3.959, 8.427, 22.256], [0.45, 2.47, 18.034], [7.46, 9.797, 23.727], [0.458, 9.794, 23.723], [7.39, 3.411, 20.055], [2.21, 2.058, 21.964], [9.244, 0.574, 14.193], [0.445, 9.005, 19.839], [3.958, 6.987, 23.784], [5.68, 4.294, 19.602], [9.211, 2.061, 21.965], [9.09, 9.045, 17.871], [4.055, 1.942, 14.718], [2.186, 4.53, 19.651], [3.959, 3.178, 22.254], [0.889, 7.652, 14.402], [2.253, 3.662, 17.818], [2.372, 9.98, 19.628], [2.21, 5.838, 23.358], [5.709, 4.593, 21.77], [3.959, 1.738, 23.78], [3.961, 9.796, 23.729], [9.408, 5.082, 15.979], [7.459, 1.739, 23.778], [9.208, 9.838, 21.769], [9.068, 3.542, 14.69], [5.714, 9.835, 19.657], [9.211, 4.587, 21.768], [0.46, 1.736, 23.783], [5.456, 6.119, 18.949], [0.492, 7.945, 17.591], [4.193, 0.551, 19.2], [9.21, 5.84, 23.351], [4.496, 6.855, 16.431], [0.461, 8.424, 22.251], [2.212, 4.586, 21.773], [1.593, 2.492, 12.588], [7.303, 7.234, 17.534], [7.833, 0.449, 12.717], [2.845, 7.036, 14.058], [3.308, 3.486, 13.306], [4.692, 4.731, 14.425], [3.65, 1.875, 17.352], [7.158, 2.414, 12.232], [7.213, 0.614, 19.352], [7.494, 5.339, 16.033], [7.2, 8.619, 15.577], [6.229, 0.73, 14.045], [1.969, 4.146, 14.758], [0.171, 2.229, 14.29], [1.572, 6.734, 16.341], [5.801, 3.158, 17.91], [5.387, 8.12, 14.284], [2.419, 8.863, 17.954], [8.642, 10.149, 15.976], [6.768, 3.225, 14.912]]}, "structure_after_r2SCAN": {"cell_angstrom": [10.5, 10.5, 29.0], "elements": "O O O O Si O O Si O Si O Si O O O O O Si Si O O Si Si Si O Si O O O Si O O O Si Si O O O Si O Si O O Si O Si O O Si O O O O O Si O O O O O O Si O Si Si O O O Si O O Si O O Hf O O O O O Hf O Hf Hf O O O Hf Hf O Hf Hf O O Hf Hf O O O O O O O O O Hf O O Hf Hf O O O O O O O Hf O O O Hf Hf Hf O Hf Hf O O O Hf O O O Hf O O O Hf O Hf O Hf O O Nd Lu O Lu O Nd O O O O O O Lu O O Nd O Lu Nd", "tags": "11101010110011101010101001111111010100000111000000000001100111001111000111221212221211212222211111112212122121221211212111211122221221122111212211111111111111111111", "positions_angstrom": [[1.001, 3.773, 10.393], [7.557, 8.249, 9.612], [9.67, 2.536, 11.853], [5.884, 2.443, 5.488], [0.674, 2.172, 11.199], [0.564, 1.267, 5.403], [6.635, 9.088, 12.115], [8.22, 1.629, 8.288], [9.008, 6.189, 9.366], [4.086, 5.147, 10.364], [4.979, 0.571, 7.253], [3.121, 4.092, 7.671], [4.361, 1.583, 12.168], [0.483, 8.942, 9.818], [0.634, 8.54, 12.45], [8.508, 2.124, 5.248], [8.986, 9.595, 11.327], [9.2, 8.319, 5.865], [1.492, 7.974, 9.008], [8.0, 7.351, 5.259], [5.581, 1.061, 9.809], [5.835, 0.018, 8.506], [7.787, 8.456, 11.205], [1.862, 1.843, 8.765], [3.276, 1.653, 5.619], [4.388, 7.762, 9.068], [8.258, 2.104, 9.82], [3.362, 4.935, 8.976], [0.032, 5.808, 11.562], [1.284, 5.313, 10.648], [8.147, 4.57, 11.06], [1.283, 6.396, 9.409], [7.012, 6.582, 7.536], [9.037, 5.895, 10.968], [3.934, 6.487, 6.158], [2.978, 8.327, 9.591], [9.583, 1.3, 7.485], [5.411, 6.386, 5.463], [4.66, 1.943, 6.438], [0.157, 7.94, 5.216], [6.974, 6.236, 5.935], [0.665, 0.505, 11.709], [3.139, 1.884, 9.786], [8.264, 2.995, 11.185], [1.915, 0.639, 7.674], [9.534, 1.0, 5.881], [1.792, 3.168, 7.803], [2.84, 7.321, 5.299], [8.152, 7.243, 8.496], [7.395, 0.229, 8.1], [2.162, 9.77, 5.413], [4.149, 7.168, 7.599], [7.429, 4.682, 5.617], [3.195, 5.057, 6.383], [1.643, 8.293, 5.796], [4.779, 3.703, 10.792], [4.908, 6.557, 10.126], [9.048, 9.944, 5.614], [7.467, 2.858, 7.53], [8.246, 7.031, 11.8], [2.817, 5.343, 11.41], [4.528, 2.018, 10.599], [4.41, 3.12, 7.527], [1.981, 0.748, 6.028], [4.632, 0.876, 13.704], [0.571, 1.597, 9.642], [5.347, 9.051, 8.906], [0.91, 2.077, 16.062], [7.337, 3.072, 5.922], [9.196, 7.953, 7.468], [1.437, 8.235, 7.393], [0.178, 9.548, 11.314], [7.512, 1.724, 16.303], [10.051, 6.523, 14.372], [2.194, 0.974, 23.056], [0.441, 7.373, 23.481], [3.868, 3.893, 19.79], [2.197, 10.221, 21.472], [1.808, 1.516, 18.568], [5.695, 10.228, 21.469], [9.193, 0.975, 23.054], [5.694, 7.701, 21.67], [9.012, 10.256, 19.374], [5.694, 0.978, 23.053], [9.612, 6.711, 17.352], [9.257, 3.856, 17.32], [5.694, 2.451, 21.663], [7.774, 2.599, 18.063], [7.445, 8.815, 21.952], [7.445, 4.933, 23.426], [5.694, 6.228, 23.058], [0.446, 3.56, 21.954], [3.945, 4.932, 23.429], [3.974, 9.942, 13.876], [3.913, 7.804, 17.96], [3.073, 5.812, 15.294], [3.956, 8.946, 19.85], [2.249, 6.809, 18.756], [5.528, 9.077, 17.728], [0.16, 9.114, 15.66], [0.444, 4.93, 23.426], [9.195, 7.696, 21.66], [0.584, 3.849, 19.714], [7.447, 7.375, 23.48], [7.448, 8.949, 19.823], [7.445, 3.565, 21.952], [2.194, 7.694, 21.666], [9.542, 1.503, 18.491], [3.943, 8.813, 21.956], [0.448, 2.817, 17.819], [7.444, 10.183, 23.428], [0.443, 10.18, 23.423], [7.364, 3.764, 19.757], [2.194, 2.444, 21.665], [9.239, 0.764, 14.047], [0.451, 9.329, 19.565], [3.942, 7.373, 23.484], [5.646, 4.619, 19.283], [9.195, 2.447, 21.665], [9.049, 9.267, 17.662], [4.071, 2.067, 14.68], [2.161, 4.952, 19.363], [3.944, 3.564, 21.954], [0.93, 7.838, 14.273], [2.255, 4.112, 17.523], [2.375, 10.332, 19.327], [2.194, 6.224, 23.058], [5.694, 4.979, 21.471], [3.943, 2.124, 23.48], [3.945, 10.182, 23.43], [9.299, 5.354, 15.781], [7.443, 2.125, 23.478], [9.192, 10.224, 21.47], [8.997, 3.773, 14.526], [5.702, 10.165, 19.358], [9.195, 4.973, 21.468], [0.444, 2.122, 23.484], [5.419, 6.439, 18.642], [0.494, 8.172, 17.427], [4.208, 0.869, 18.833], [9.194, 6.226, 23.052], [4.484, 7.132, 16.162], [0.445, 8.81, 21.952], [2.196, 4.972, 21.473], [1.611, 2.563, 12.496], [7.297, 7.507, 17.355], [7.782, 0.527, 12.632], [2.855, 7.119, 13.879], [3.314, 3.597, 13.201], [4.69, 4.814, 14.367], [3.576, 2.254, 17.096], [7.124, 2.513, 12.195], [7.23, 0.939, 19.139], [7.395, 5.608, 15.865], [7.212, 8.77, 15.399], [6.216, 0.806, 13.993], [1.942, 4.318, 14.564], [0.133, 2.462, 14.161], [1.611, 6.976, 16.178], [5.76, 3.443, 17.604], [5.34, 8.22, 14.186], [2.423, 9.24, 17.651], [8.586, 10.337, 15.798], [6.728, 3.404, 14.804]]}, "notes_on_the_results": {"known_limit": "Where our DFT code holds a lanthanide's 4f shell in the core, it uses pslibrary's PAW files with an added f projector. That projector was set by agreement with VASP, so a repeat in VASP isn't wholly independent. "}, "run_times": ["melt and quench of 2 cells with the learned potential PET-MAD, 64 runs (164 atoms): 2,451 to 6,297 s each on 4 vCPUs (AMD EPYC, Intel Xeon).", "r²SCAN relaxation in our DFT code, 128 runs (164 atoms): 128 to 1,250 s each on 16 vCPUs (AMD EPYC, Intel Xeon).", "HSE06 single point in our DFT code, 4 runs (164 atoms): 422 to 1,020 s each on 16 vCPUs (AMD EPYC, Intel Xeon)."]}